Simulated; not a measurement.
{"formula": "Cs2Na12S7", "space_group": "P-3", "property": "phonon spectrum", "method": {"name": "harmonic phonons by finite displacements in r²SCAN", "program": "Our DFT code for the forces and phonopy 4.13 for the interpolation, with our own scripts for the force constants and sums", "known_error": "In our tests of r²SCAN, 11 of 136 crystals with a measured structure had an imaginary mode, and in 7 crystals whose lowest mode was at 20i to 73i cm⁻¹, VASP's lay within 9 cm⁻¹ of it."}, "notes": ["The force constants are from frozen waves at 4 distinct wavevectors, on a superlattice that is at least 9 Å across.", "The LO–TO splitting is from Born charges and ε∞ found by perturbation theory in our DFT code with r²SCAN.", "The optical frequencies at Γ are without the shift of the longitudinal modes.", "The zone's boundary is listed only where a wave doubles the cell.", "The dispersion's lines are in the reciprocal axes of the conventional cell, and run from Γ up to the wave that doubles the primitive cell. A point with * is interpolated, which is least sure for the lowest branches, and can make a real mode imaginary. At ζ = 0 the longitudinal modes have their shift for that direction. On a superlattice under 10 Å across, a low mode with * can be off by half or more, as one was in our test of HfVGe.", "A negative frequency is an imaginary one.", "The remaining notes are on the crystal's structure and ground state.", "The gap in r²SCAN is typically 20 to 30% too narrow, by our tests."], "caution": "Some of these results are doubtful; see the notes after them.", "structure": {"cell": {"a": 11.352, "c": 4.501}, "sites": [["Cs", "2d", "1/3", "2/3", 0.2468], ["Na", "6g", 0.0592, 0.4348, 0.7511], ["Na", "6g", 0.1159, 0.2499, 0.245], ["S", "1a", 0, 0, 0], ["S", "6g", 0.1041, 0.7031, 0.7435]], "relaxed_in": "r²SCAN", "starting_structure": "a calculated one from the Alexandria database"}, "values": {"has_imaginary_modes": true, "most_imaginary_frequency_cm-1": -53, "most_imaginary_at": "Γ", "highest_frequency_cm-1": 305, "optical_frequencies_at_gamma_cm-1": [-53, 55, 56, 56, 68, 70, 70, 88, 88, 92, 97, 97, 102, 104, 104, 121, 134, 134, 139, 139, 140, 141, 141, 148, 150, 154, 154, 154, 154, 158, 168, 168, 177, 179, 179, 183, 187, 188, 188, 189, 189, 193, 197, 198, 198, 198, 198, 203, 204, 213, 213, 214, 230, 230, 238, 238, 258, 258, 286, 286], "highest_longitudinal_frequency_at_gamma_cm-1": 305, "frequencies_at_zone_boundary_cm-1": {"M": [-51, 39, 41, 41, 46, 54, 55, 64, 70, 73, 76, 81, 85, 87, 98, 106, 107, 114, 119, 124, 124, 133, 135, 136, 137, 146, 148, 150, 151, 153, 159, 162, 164, 165, 169, 173, 185, 185, 187, 188, 189, 190, 191, 194, 195, 196, 197, 199, 200, 201, 206, 209, 209, 215, 228, 229, 230, 232, 246, 265, 272, 286, 303], "A": [53, 53, 55, 55, 63, 63, 71, 71, 86, 90, 110, 110, 112, 112, 121, 121, 121, 123, 123, 126, 134, 134, 135, 136, 136, 140, 145, 149, 158, 158, 168, 168, 168, 173, 175, 175, 177, 179, 179, 189, 189, 198, 199, 199, 200, 200, 201, 202, 203, 203, 207, 208, 208, 218, 227, 232, 232, 236, 236, 238, 240, 272, 272], "L": [54, 55, 55, 55, 62, 63, 70, 71, 82, 87, 108, 110, 112, 114, 114, 115, 118, 120, 126, 129, 130, 132, 138, 138, 146, 148, 150, 156, 157, 159, 160, 164, 168, 171, 171, 175, 179, 179, 181, 185, 189, 194, 194, 198, 200, 201, 203, 203, 204, 208, 208, 214, 214, 217, 218, 226, 230, 236, 238, 240, 243, 272, 272]}, "dispersion_cm-1": {"(ζ, 0, 0)": {"ζ = 0": [-53, 0, 0, 0, 55, 56, 56, 68, 70, 73, 88, 88, 92, 97, 97, 102, 104, 105, 121, 134, 134, 139, 139, 140, 141, 142, 148, 150, 154, 154, 154, 155, 158, 168, 169, 177, 179, 179, 183, 187, 188, 188, 189, 190, 193, 197, 198, 198, 198, 203, 204, 213, 213, 214, 226, 230, 238, 238, 258, 258, 263, 286, 305], "ζ = 1/4*": [-52, 21, 23, 36, 53, 53, 55, 67, 70, 74, 79, 81, 87, 89, 103, 105, 106, 117, 120, 124, 131, 134, 135, 138, 141, 145, 146, 149, 151, 153, 158, 161, 164, 165, 168, 174, 180, 182, 185, 186, 188, 190, 191, 192, 196, 197, 198, 198, 201, 203, 204, 207, 211, 217, 226, 229, 232, 236, 250, 262, 269, 286, 304], "ζ = 1/2": [-51, 39, 41, 41, 46, 54, 55, 64, 70, 73, 76, 81, 85, 87, 98, 106, 107, 114, 119, 124, 124, 133, 135, 136, 137, 146, 148, 150, 151, 153, 159, 162, 164, 165, 169, 173, 185, 185, 187, 188, 189, 190, 191, 194, 195, 196, 197, 199, 200, 201, 206, 209, 209, 215, 228, 229, 230, 232, 246, 265, 272, 286, 303]}, "(ζ, ζ, 0)": {"ζ = 0": [-53, 0, 0, 0, 55, 56, 56, 68, 70, 73, 88, 88, 92, 97, 97, 102, 104, 105, 121, 134, 134, 139, 139, 140, 141, 142, 148, 150, 154, 154, 154, 155, 158, 168, 169, 177, 179, 179, 183, 187, 188, 188, 189, 190, 193, 197, 198, 198, 198, 203, 204, 213, 213, 214, 226, 230, 238, 238, 258, 258, 263, 286, 305], "ζ = 1/3*": [-50, 42, 44, 44, 47, 47, 58, 62, 71, 71, 78, 78, 79, 102, 102, 104, 113, 113, 113, 118, 118, 128, 128, 138, 145, 145, 150, 151, 151, 151, 159, 162, 162, 162, 179, 179, 182, 185, 185, 190, 190, 190, 192, 193, 193, 195, 197, 197, 201, 201, 206, 209, 209, 215, 225, 225, 230, 236, 256, 256, 271, 296, 296], "ζ = 1/2": [-51, 39, 41, 41, 46, 54, 55, 64, 70, 73, 76, 81, 85, 87, 98, 106, 107, 114, 119, 124, 124, 133, 135, 136, 137, 146, 148, 150, 151, 153, 159, 162, 164, 165, 169, 173, 185, 185, 187, 188, 189, 190, 191, 194, 195, 196, 197, 199, 200, 201, 206, 209, 209, 215, 228, 229, 230, 232, 246, 265, 272, 286, 303]}, "(0, 0, ζ)": {"ζ = 0": [-43, 0, 0, 0, 55, 56, 56, 68, 70, 70, 88, 88, 92, 97, 97, 102, 104, 104, 128, 134, 134, 139, 139, 140, 141, 141, 149, 150, 154, 154, 154, 154, 158, 168, 168, 177, 179, 179, 183, 188, 188, 189, 189, 192, 197, 198, 198, 198, 198, 202, 204, 210, 213, 213, 230, 230, 238, 238, 256, 258, 275, 286, 286], "ζ = 1/4*": [45, 45, 54, 55, 55, 58, 61, 71, 71, 83, 83, 88, 99, 110, 112, 112, 118, 118, 122, 129, 129, 137, 137, 139, 143, 143, 148, 157, 157, 161, 164, 164, 168, 168, 171, 173, 174, 174, 182, 183, 183, 192, 195, 195, 196, 198, 198, 200, 202, 204, 204, 212, 212, 217, 232, 232, 235, 235, 237, 242, 265, 279, 279], "ζ = 1/2": [53, 53, 55, 55, 63, 63, 71, 71, 86, 90, 110, 110, 112, 112, 121, 121, 121, 123, 123, 126, 134, 134, 135, 136, 136, 140, 145, 149, 158, 158, 168, 168, 168, 173, 175, 175, 177, 179, 179, 189, 189, 198, 199, 199, 200, 200, 201, 202, 203, 203, 207, 208, 208, 218, 227, 232, 232, 236, 236, 238, 240, 272, 272]}}, "density_of_states": {"bin_width_cm-1": 20, "percent_of_modes": [0, 1, 8, 6, 5, 8, 10, 11, 12, 13, 12, 7, 3, 3, 2, 0], "percent_imaginary": 0.5}, "mean_frequency_cm-1": null, "zero_point_energy_meV_per_atom": null, "vibrational_entropy_J_per_K_mol_atoms": null, "isochoric_heat_capacity_J_per_K_mol_atoms": null}, "ground_state": {"method": "r²SCAN", "program": "our DFT code", "energy_above_hull_meV_per_atom": 27, "magnetic_order": "none"}, "notes_on_the_results": {"notes": ["There are imaginary modes at 2 of the 4 wavevectors that were calculated. The lowest calculated mode is 53i cm⁻¹ at Γ. It has 59% of its kinetic energy on S and 40% on Na. S moves furthest. So the crystal would distort at 0 K, unless zero-point motion prevents it. Heat can make such a structure stable, which harmonic phonons can't show.", "The sums over the modes don't count as values, since they need every mode to be real. With every imaginary mode, which is 0.5% of all, taken as a real one of the same size, the sums over the zone give a mean frequency of 157 cm⁻¹, a zero-point energy of 29.2 meV per atom, and at 298 K an entropy of 35.0 and a heat capacity of 23.6 J/(K·mol of atoms)."]}, "run_times": {"this_property": ["Our DFT code, r²SCAN single point, 101 runs: from 12 s (21 atoms, 72 k-points) to 95 s (42 atoms, 36 k-points) on 16 vCPUs, summing to 70 min.", "Our DFT code, r²SCAN DFPT permittivity and Born charges with their ground state (21 atoms, 36 k-points, further k-points of its own for the field's response): 33 s on 16 vCPUs (Intel Xeon).", "phonopy, phonon spectrum and thermal properties from given force constants (21 atoms): 7 s on 4 vCPUs (AMD EPYC).", "phonopy, phonon density of states from given force constants (21 atoms): 3 s on 4 vCPUs (AMD EPYC).", "phonopy, phonon dispersion from given force constants (21 atoms): 2 s on 4 vCPUs (AMD EPYC).", "Together these used 19 vCPU-hours."]}}